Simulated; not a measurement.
{"formula": "CaSnO3", "space_group": "R-3c", "property": "band gap under pressure", "method": {"name": "r²SCAN, from cells of slightly less and more volume with the shape and atoms relaxed, at 0 K", "program": "dft", "known_error": "In our tests of r²SCAN on nine mostly stiff crystals without moments, the gap's dE/d ln V was on average 1.0 eV from the measured one and its dE/dP 7 meV per GPa, though a soft crystal's error per GPa can be many times that."}, "notes": ["The slopes leave out spin–orbit coupling, which can change them.", "The remaining notes are on the crystal's structure and ground state.", "The gap in r²SCAN is typically 20 to 30% too narrow, by our tests."], "caution": "Some of these results are doubtful; see the notes after them.", "values": {"gap_slope_with_pressure_meV_per_GPa": 63.6, "gap_slope_with_log_volume_eV": -10.6, "least_direct_gap_slope_with_log_volume_eV": -10.3, "hydrostatic_bulk_modulus_GPa": 166}, "measured": ["Measured on CaSnO3 (GdFeO3-type perovskite, Pnma): bulk modulus 163 GPa (isothermal, from high-pressure compression).", "Measured on CaSnO3 (Pnma): bulk modulus 162.6 GPa (single crystal, single-crystal X-ray diffraction under pressure)."], "structure": {"cell": {"a": 5.639, "c": 13.65}, "sites": [["Ca", "6a", 0, 0, 0.25], ["Sn", "6b", 0, 0, 0], ["O", "18e", 0.4081, 0, 0.25]], "relaxed_in": "r²SCAN", "starting_structure": "a calculated one from the Open Quantum Materials Database"}, "ground_state": {"method": "r²SCAN", "program": "dft", "energy_above_hull_meV_per_atom": 35, "band_gap_eV": 3.15, "band_gap_with_spin_orbit_eV": 3.15, "magnetic_order": "none"}, "notes_on_the_results": {"notes": ["With 2% less and more volume (steps of 0.02 in ln V), and the shape and atoms relaxed, the pressure changes by +3.47 and −3.18 GPa, which is a bulk modulus of 166 GPa. Each 1% of volume changes a by 0.27% and c by 0.46%.", "The r²SCAN gap changes by +214 meV when squeezed and by −210 meV when stretched, so dE/d ln V is −10.59 eV and dE/dP is 63.6 meV per GPa.", "The least direct gap changes by +207 meV when squeezed and by −206 meV when stretched, so its dE/d ln V is −10.34 eV and its dE/dP is 62.1 meV per GPa.", "A small strain leads to a lower energy, so the structure may be unstable, and these results are for it with its symmetry kept.", "The remaining notes are on the crystal's structure and ground state.", "The crystal lies 35 meV per atom above another structure of this formula, a measured one (COD 9015404) in space group Pnma."]}, "run_times": {"this_property": ["r²SCAN relaxation in a fixed cell, 5 runs (10 atoms, 7×7×7 k-mesh): from 6 s (1 step) to 8 s (3 steps) on 16 vCPUs (AMD EPYC), summing to 35 s.", "r²SCAN single point with band energies, 3 runs (10 atoms, 4×4×4 k-mesh): from 6 s (bands at 36 k-points) to 8 s (bands at 43 k-points) on 4 vCPUs (AMD EPYC), summing to 21 s.", "Together these used 11 vCPU-minutes."]}}